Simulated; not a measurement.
{"film": "amorphous In–Zn oxide (In:Zn = 1:1)", "defect": "one added H", "method": "Plane-wave PAW DFT in VASP 6.6.1, with the potentials In_d, Ga_d_GW, Zn, O and H, at 450 eV, in a periodic amorphous cell of about 72 metal atoms, made self-consistent at the one k-point (¼, ¼, ¼). Each run begins with a rough one in PBEsol, which in a charged cell gives a BRMIX warning, as it starts from neutral atoms. Every run is a single point at a structure that r²SCAN relaxed in our DFT code, in a cell that a learned potential had quenched. A defect's structure is a minimum from a search about one site. It needn't be the lowest there, nor its charge the stable one. The cell has one defect for about 100 O, and a uniform background cancels any charge. Its O are matched to the perfect film's by the least movement, which also names any vacant site, and a distance from the defect is from the nearest of that site and its H. r²SCAN and LAK are meta-GGAs, and HSE06 is a screened hybrid. A quadrupole coupling, as NMR sees it, is C_Q = eQV_zz/h, where V_zz is the largest principal value in size of the electric field gradient at the nucleus, with the atoms at rest and no spin. η is that tensor's asymmetry, from 0 to 1, and near 1 the sign of C_Q means little. Q is 2.85783 for ²H, −25.58 for ¹⁷O, 772 for ¹¹⁵In, 107 for ⁷¹Ga and 122 for ⁶⁷Zn, in mb (Pyykkö, Mol. Phys. 116, 1328, 2018), the last good to 8%. The cores are frozen, so their polarisation is left out. The atoms described are any H, any hydroxyl's O, the nearest metal to any H on metal and, where electrons are trapped, the nearby metal or pair of metals whose spheres gain most s electrons in r²SCAN. Beside an H, those must also match the metals that hold the electrons in our DFT code. If that leaves no O or no metal, the most changed one is added, which is that within 4 Å whose 1s level the defect moves most, up or down. In, Ga and Zn count as bonded to O within 2.65, 2.35 and 2.5 Å, and to H within 2.45, 2.2 and 2.25, and H to O within 1.3.", "film's_making": "The film is modelled by 7 cubic, periodic and stoichiometric cells of 162 atoms, with no surface and no hydrogen of their own. A learned potential cooled each from a melt, at 10 K/ps from 1,900 to 700 K, at no pressure. 5 more of this film's cells were dropped for beginning to crystallise. r²SCAN relaxed the cells to zero pressure, though a cube keeps a shear stress of about 1 GPa, and aged them: it put a vacancy (neutral, and +2) or a proton at each O, or a hydride beside each metal atom, relaxed, undid that and relaxed again, and kept any form that was over 0.04 eV lower with no O–O or metal–metal bond. A wider search can still find lower ones. A sputtered or ALD film isn't made so, and its structure may differ.", "known_errors": "Against PySCF's r²SCAN with all electrons in 11 small molecules, the gradients at In, Ga and Zn were on average 10 to 12% too small with the usual potentials, and 2 to 4% with semicore ones, which free the next s and p shells. With either they were about 4% too small at O, and 3% too large at H. In four cells of amorphous InGaZnO₄, semicore potentials raised In's by 10%, Ga's by 9% and Zn's by 4%. No value here is corrected for that. In five defects' cells with the usual potentials, a cutoff of 600 eV or four k-points moved an element's in r²SCAN by under 1% on average. No larger cell was tried, and no second code has repeated a film.", "lab_check": "Against seven measured couplings of Zn, Ga and O in crystalline oxides and hydroxides, r²SCAN's median miss was 20%, which misses our bar of 15%, LAK's 20% and HSE06's 18%. r²SCAN's were 20 to 26% too small at three Ga, 43% at the one Zn, and up to 17% too large at three O. With semicore potentials, which we tried afterwards, its median miss was 18%. We found none at In or H, or in a film.", "series": "Quadrupole couplings: added H atoms in amorphous In–Zn oxide (In:Zn = 1:1)", "cell": {"name": "cell 3, site 153", "atoms_with_no_defect": "In36 Zn36 O90", "side_Å": 12.68, "film's_density_g/cm³": 6.32}, "charge": "+1", "hydrogen_is": "a hydroxyl", "atoms_within_4_Å_of_the_defect_or_described_below,_by_their_numbers_in_this_cell,_xyz_in_Å": "H 162: 0.00 0.00 0.00; O 151: -0.35 0.76 0.66; O 110: 0.46 -0.90 -0.92; In 2: -0.11 -0.19 2.58; In 12: 1.17 2.35 0.27; In 25: -1.35 -1.72 -1.63; In 8: 1.02 0.30 -2.59; In 35: -2.70 0.60 0.67; In 22: 2.34 -1.63 -0.01; O 111: -2.52 -1.44 0.06; O 153: 2.27 1.39 -1.19; O 150: 2.22 -0.69 1.87; O 78: -0.31 -2.30 2.21; In 32: -1.68 2.50 -1.62; O 159: -0.57 1.46 -3.07; O 84: 1.58 2.09 2.31; O 139: -2.38 -0.27 2.56; O 79: -3.14 1.11 -1.28; O 88: -2.20 2.73 0.79; O 81: 0.05 3.54 -1.06", "about_this_form": ["The film doesn't go back once this defect is undone, so its changes include a lasting rearrangement."], "nuclei": [{"nucleus": "²H of atom 162", "is": "a hydroxyl's H", "neighbours_(and_how_many_O_each_metal_has)": "nearest O at 1.065 and 1.36 Å; its O has In at 2.15 Å (6 O), In at 2.24 Å (5 O), In at 2.36 Å (6 O)", "C_Q_MHz": {"r²SCAN": 0.087, "LAK": 0.081, "HSE06": 0.086}, "η": {"r²SCAN": 0.03, "LAK": 0.03, "HSE06": 0.03}}, {"nucleus": "¹⁷O of atom 151", "is": "a hydroxyl's O", "neighbours_(and_how_many_O_each_metal_has)": "In at 2.15 Å (6 O), In at 2.24 Å (5 O), In at 2.36 Å (6 O); H at 1.065 Å", "from_the_defect_Å": 1.06, "in_the_perfect_film": "In at 2.08 Å (5 O), In at 2.10 Å (5 O), In at 2.21 Å (6 O), In at 2.29 Å (5 O)", "moved_from_there_Å": 0.78, "in_the_perfect_film_in_r²SCAN": {"C_Q_MHz": 1.77, "η": 0.78}, "C_Q_MHz": {"r²SCAN": 2.02, "LAK": 2.12, "HSE06": 2.03}, "η": {"r²SCAN": 0.62, "LAK": 0.61, "HSE06": 0.65}}, {"nucleus": "¹¹⁵In of atom 8", "is": "the most changed metal within 4 Å", "neighbours": "O at 2.02, 2.12, 2.13, 2.17 and 2.23 Å; nearest metal In at 3.22 Å", "from_the_defect_Å": 2.8, "in_the_perfect_film": "O at 2.00, 2.07, 2.12, 2.22 and 2.42 Å; nearest metal In at 3.19 Å", "moved_from_there_Å": 0.25, "in_the_perfect_film_in_r²SCAN": {"C_Q_MHz": -297, "η": 0.48}, "C_Q_MHz": {"r²SCAN": -197, "LAK": -196, "HSE06": -210}, "η": {"r²SCAN": 0.21, "LAK": 0.21, "HSE06": 0.21}}], "other_atoms_within_4_Å": {"columns": "the atom (and its neighbours), its distance from the defect in Å, C_Q in MHz in the perfect film in r²SCAN, the same here in r²SCAN, LAK and HSE06, and η here in r²SCAN", "rows": ["O 110 (In3, was In4) 1.36 2.37 -3.56 -3.35 -3.75 0.88", "In 2 (6 O, was 5 O) 2.59 -285 -213 -210 -224 0.64", "In 12 (5 O) 2.64 237 -181 -181 -192 0.75", "In 25 (4 O, was 6 O) 2.73 103 184 182 194 0.41", "In 35 (6 O) 2.85 155 289 287 303 0.73", "In 22 (5 O) 2.85 -383 -283 -282 -299 0.42", "O 111 (In3Zn) 2.91 -3.02 3.02 2.85 3.19 0.94", "O 153 (In3, was In3Zn) 2.91 3.96 5.08 4.68 5.41 0.47", "O 150 (In3Zn, was In2Zn) 2.98 2.21 1.84 1.71 2.00 0.71", "O 78 (In3Zn) 3.20 -2.97 -2.47 -2.33 -2.52 0.80", "In 32 (5 O) 3.42 -118 -207 -206 -218 0.75", "O 159 (In2Zn) 3.44 5.27 5.25 4.90 5.51 0.36", "O 84 (In3Zn, was In2Zn) 3.49 3.65 2.64 2.45 2.80 0.80", "O 139 (In3Zn) 3.51 -1.88 1.84 1.76 1.91 0.73", "O 79 (In3, was In4) 3.57 -2.17 5.01 4.59 5.32 0.71", "O 88 (In4) 3.59 -1.95 -1.31 -1.23 -1.34 0.46", "O 81 (In3Zn) 3.70 -2.78 1.66 1.55 1.78 0.61"]}, "run_times": ["r²SCAN ground state, with core levels and field gradients, in VASP, 2 runs (162 to 163 atoms): 646 to 647 s each on 16 vCPUs (AMD EPYC, Intel Xeon).", "LAK ground state, with core levels and field gradients, in VASP (163 atoms): 737 s on 16 vCPUs (AMD EPYC).", "HSE06 ground state, with core levels and field gradients, in VASP (163 atoms): 2,457 s on 16 vCPUs (AMD EPYC)."]}